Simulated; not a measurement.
{"formula": "Pt2GaSe3", "space_group": "P-3m1", "property": "plasma frequency and Fermi velocity", "method": {"name": "r²SCAN+rVV10", "program": "The DFT code and BoltzTraP2 26.3.1", "known_error": "In our tests on 28 metals, its plasma frequencies missed the measured ones by 13% in the median and were mostly too high, most of all in the magnets Fe and FeSn, at 1.7 and 2.6 times the measured."}, "notes": ["BoltzTraP2 interpolated the bands from 677 irreducible k-points. The sums over the Fermi surface are at 300 K, without spin–orbit coupling. The plasma frequency is Drude's, unscreened. All electrons are taken to have one mean free path λ, which isn't calculated. Correlations that make electrons heavier are left out."], "structure": {"cell": {"a": 7.44, "c": 4.988}, "sites": [["Pt", "1a", 0, 0, 0], ["Pt", "3e", 0.5, 0, 0], ["Ga", "2d", "1/3", "2/3", 0.3121], ["Se", "6i", 0.1715, 0.8285, 0.744]], "relaxed_in": "r²SCAN+rVV10", "starting_structure": "a calculated one from the Alexandria database"}, "values": {"plasma_frequency_eV": 2.43, "rms_fermi_velocity_1e5_m_per_s": 4.49, "resistivity_times_mean_free_path_1e-16_ohm_m2": 42.0, "lowest_plasma_frequency_eV": 2.15, "highest_plasma_frequency_eV": 2.56, "resistivity_times_mean_free_path_along_best_axis_1e-16_ohm_m2": 39.8, "resistivity_times_mean_free_path_along_worst_axis_1e-16_ohm_m2": 47.2}, "ground_state": {"method": "r²SCAN+rVV10", "program": "dft", "energy_above_hull_meV_per_atom": 73, "magnetic_order": "none"}, "notes_on_the_results": {"notes": ["The plasma frequency is 2.56 eV in the ab plane and 2.15 along c, with a root mean square of 2.43. On their own k-mesh, these sums have 0.22 states per eV and atom at the Fermi level.", "The resistivity times λ is 39.8 × 10⁻¹⁶ Ω m² in the ab plane and 47.2 along c, with a harmonic mean of 42.0."]}, "run_times": {"this_property": ["r²SCAN+rVV10 single point with band energies, 7 runs (12 atoms, 243 k-points): from 10 s (bands at 62 k-points) to 31 s (bands at 320 k-points) on 16 vCPUs (AMD EPYC), summing to 2.4 min.", "BoltzTraP2, band interpolation and Boltzmann transport, 4 runs (12 atoms, 4 bands): from 4 s (62 irreducible k-points) to 5 s (677 irreducible k-points) on 4 vCPUs (Intel Xeon), summing to 17 s.", "Together these used 40 vCPU-minutes."]}}